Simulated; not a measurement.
{"formula": "SrPdSi", "space_group": "P2_1/c", "property": "Bader charges", "method": {"name": "r²SCAN, with Bader's analysis of the density", "program": "our DFT code", "known_error": "In our tests on over 100 crystals, our DFT code's and VASP's mean charges of an element differed by 0.01 e in the median, and by about 0.3 e at most, in perchlorates, where our DFT code's match a calculation with all the electrons."}, "notes": ["A Bader charge is not an oxidation state: in a salt it's usually smaller, and in an alloy it also counts how the atoms share the space.", "Our own script averages the atoms' charges, and gives any maximum of the density on a bond between two like atoms of a non-metal or metalloid to those atoms.", "Electrons between the atoms, as in an electride, count as an atom's unless the density has a maximum there."], "structure": {"cell": {"a": 6.338, "b": 6.335, "c": 7.809, "beta": 118.25}, "sites": [["Sr", "4e", 0.1938, 0.1384, 0.3812], ["Pd", "4e", 0.3898, 0.6036, 0.3162], ["Si", "4e", 0.2773, 0.6409, 0.5683]], "relaxed_in": "r²SCAN", "starting_structure": "a calculated one from the Alexandria database"}, "values": {"mean_charges_e": {"Sr": 1.39, "Pd": -1.18, "Si": -0.21}, "mean_basin_volumes_Å3": {"Sr": 19.7, "Pd": 26.0, "Si": 23.4}}, "ground_state": {"method": "r²SCAN", "program": "our DFT code", "energy_above_hull_meV_per_atom": 32, "magnetic_order": "none"}, "notes_on_the_results": {"notes": ["The remaining notes are on the crystal's structure and ground state.", "The crystal lies 32 meV per atom above another structure of this formula, one from the Materials Project in space group P2_13."]}, "run_times": {"this_property": ["Our DFT code, r²SCAN single point with Bader charges (12 atoms, 336 k-points): 14 s on 16 vCPUs (AMD EPYC)."]}}